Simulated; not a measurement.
{"formula": "Cs4BaP6O18", "space_group": "P31c", "property": "relaxed structure and formation energy", "method": {"name": "r²SCAN", "program": "dft", "known_error": "On oxides and halides in our tests, it missed measured formation enthalpies by 0.07 eV per atom and volumes by 1% on average. Its competing phases and elements may have used any of our builds. Put on one zero, their energies agreed within 0.13 meV per atom in nine of ten, but about one magnetic run in fifty ended in another state."}, "notes": ["A learned potential took the relaxation's first steps, and DFT finished it. No distortion of lower symmetry was looked for, except any that an order of spins or orbitals brings, so the crystal may be unstable against one.", "The hull is built from a list of measured and predicted phases of these elements, in the same method. Most of those were relaxed by a learned potential and then loosely by DFT, which in a few left the potential's cell as it was.", "A label such as Cs1 counts that element's sites, in the structure's order.", "The formation energy is relative to bcc Cs, bcc Ba, black P (measured enthalpies usually start from red P or else from white P, which lies higher) and O₂ molecules.", "Our list of phases has no other structure of this formula, so none was compared.", "The gap in r²SCAN is typically 20 to 30% too narrow, by our tests."], "values": {"formation_energy_eV_per_atom": -2.546, "energy_above_hull_meV_per_atom": 0, "cohesive_energy_eV_per_atom": 5.17, "band_gap_eV": 5.93, "gap_is_direct": true, "least_direct_gap_eV": 5.93, "density_g_per_cm3": 3.58, "volume_Å3_per_atom": 18.29, "magnetic_order": "none", "dimensions_of_bonding": 3, "is_polar": true, "nearest_neighbours_Å": {"P–O": 1.48, "Ba–O": 2.79, "Cs–O": 3.03}, "neighbours": {"Cs1": "9 O (3 at 3.19, 3 at 3.23 and 3 at 3.42 Å) [3 more O at 4.02 Å]", "Cs2": "8 O at 3.03 to 3.56 Å [1 more O at 3.69 Å]", "Ba": "9 O (3 at 2.79, 3 at 2.86 and 3 at 2.91 Å) [BaO₉ tricapped trigonal prism]", "P1 and P2": "4 O at 1.48 to 1.62 Å", "O1 and O3": "2 P at 1.61 to 1.62 Å (128 to 130° apart) and 1 Cs at 3.19 to 3.29 Å", "O2": "1 P at 1.48 Å and 3 Cs (1 at 3.03, 1 at 3.13 and 1 at 3.56 Å)", "O4, O5 and O6": "1 P at 1.49 Å, 1 Ba at 2.79 to 2.91 Å and 2 Cs at 3.16 to 3.42 Å"}, "shortest_distances_of_other_pairs_Å": {"Cs–P": 3.65}, "lowest_mixture_of_other_formulas": [{"formula": "CsPO3", "space_group": "P2_1/c", "share_of_atoms": 0.69, "formation_energy_eV_per_atom": -2.452, "structure_is_from": "the Materials Project"}, {"formula": "BaP2O6", "space_group": "P2_1/c", "share_of_atoms": 0.31, "formation_energy_eV_per_atom": -2.737, "structure_is_from": "the Materials Project"}], "energy_above_that_mixture_meV_per_atom": -5}, "measured": ["Measured: volume 18.15 Å³/atom (diffraction)."], "structure": {"cell": {"a": 11.588, "c": 9.12}, "sites": [["Cs", "2b", "1/3", "2/3", 0], ["Cs", "6c", 0.0075, 0.2368, 0.2396], ["Ba", "2b", "1/3", "2/3", 0.491], ["P", "6c", 0.0049, 0.5501, 0.7591], ["P", "6c", 0.0249, 0.7161, 0.5067], ["O", "6c", 0.0191, 0.6769, 0.1707], ["O", "6c", 0.0438, 0.8363, 0.9762], ["O", "6c", 0.0469, 0.6233, 0.9169], ["O", "6c", 0.1242, 0.5474, 0.7038], ["O", "6c", 0.1253, 0.5494, 0.2696], ["O", "6c", 0.1718, 0.7815, 0.4889]], "relaxed_in": "r²SCAN", "before_relaxation": {"source": "a calculated one from the Materials Project", "space_group": "P31c", "cell": {"a": 11.746, "c": 9.265}, "sites": [["Cs", "2b", "1/3", "2/3", 0], ["Cs", "6c", 0.0076, 0.2369, 0.2407], ["Ba", "2b", "1/3", "2/3", 0.4905], ["P", "6c", 0.0034, 0.5484, 0.7555], ["P", "6c", 0.0231, 0.7143, 0.5036], ["O", "6c", 0.0229, 0.6758, 0.165], ["O", "6c", 0.0463, 0.8361, 0.9753], ["O", "6c", 0.0475, 0.6244, 0.9106], ["O", "6c", 0.1218, 0.545, 0.7007], ["O", "6c", 0.1259, 0.5489, 0.2691], ["O", "6c", 0.1696, 0.7806, 0.4878]]}}, "notes_on_the_results": {"notes": ["Through its 9 O, Ba shares corners with 9 P. Through its 4 O, P1 shares corners with 2 Ba and 2 P (P–O–P 128 to 130°). Through its 4 O, P2 shares corners with 1 Ba and 2 P (P–O–P 128 to 130°). That count leaves out Cs.", "The relaxed crystal is itself among the listed phases, one from the Materials Project, and the Materials Project or the COD lists a sample in its space group.", "No moments survive from a start with parallel spins.", "The band gap is direct, at Γ."]}, "run_times": {"relaxation_and_ground_state": ["The learned potential PET-MAD, first guess at the structure, which DFT may not use (58 atoms): 18 s on 4 vCPUs (AMD EPYC).", "r²SCAN single point, 2 runs (58 atoms): 18 s (12 k-points, spin-polarised) and 30 s (4×4×4 k-mesh) on 16 vCPUs (AMD EPYC).", "r²SCAN relaxation (58 atoms, 12 k-points, 6 steps): 25 s on 16 vCPUs (AMD EPYC).", "r²SCAN single point with band energies, 2 runs (58 atoms, 12 k-points): 14 s (bands at 3 k-points) and 40 s (bands at 23 k-points) on 16 vCPUs (AMD EPYC).", "Together these used 35 vCPU-minutes."]}}